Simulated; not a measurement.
{"formula": "FeRhIr", "space_group": "P3m1", "property": "magnetic moments under pressure", "method": {"name": "r²SCAN, from cells of slightly less and more volume with the shape and atoms relaxed, at 0 K", "program": "dft", "known_error": "In our tests of r²SCAN on three strongly magnetic metals, the net moment's fall with pressure was within 12% of the measured one in two of them, but three times too small in YFe₂, and in 29 crystals whose d ln m/d ln V was 1 or more, another meta-GGA found no magnetic order in half, and typically differed by a factor of two in the rest."}, "notes": ["The values leave out spin–orbit coupling.", "The remaining notes are on the crystal's structure and ground state.", "r²SCAN puts the magnetic metals Cr, Fe and Co too low in energy beside many of their compounds, so one that has been made can seem unstable, most of all where that element is among its competing phases.", "r²SCAN can give a metal moments that are too large, or that the real one lacks, and can choose the wrong order."], "values": {"log_moment_slope_with_log_volume": 1.12, "hydrostatic_bulk_modulus_GPa": 252}, "structure": {"cell": {"a": 2.695, "c": 6.45}, "sites": [["Fe", "1a", 0, 0, 0], ["Rh", "1b", "1/3", "2/3", 0.3213], ["Ir", "1c", "2/3", "1/3", 0.6776]], "relaxed_in": "r²SCAN", "starting_structure": "a calculated one from the Alexandria database"}, "ground_state": {"method": "r²SCAN", "program": "dft", "energy_above_hull_meV_per_atom": 108, "magnetic_order": "antiferromagnetic"}, "notes_on_the_results": {"notes": ["With 2% less and more volume (steps of 0.02 in ln V), and the shape and atoms relaxed, in the same magnetic order, the pressure changes by +5.29 and −4.77 GPa, which is a bulk modulus of 252 GPa. Each 1% of volume changes a by 0.35% and c by 0.30%.", "The integral of the spin density's size, which is 1.33 μB per atom, changes by −2.23% when squeezed and by +2.27% when stretched, so d ln m/d ln V is 1.12."]}, "run_times": {"this_property": ["r²SCAN relaxation in a fixed cell, 7 runs (6 atoms, 1,296 k-points, spin-polarised): from 16 s (1 step) to 39 s (4 steps) on 16 vCPUs (Intel Xeon), summing to 3.3 min."]}}